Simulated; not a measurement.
{"formula": "CsK3H4", "space_group": "I4/mmm", "property": "relaxed structure and formation energy", "method": {"name": "r²SCAN+rVV10", "program": "dft"}, "notes": ["A learned potential took the relaxation's first steps, and DFT finished it. No distortion of lower symmetry was looked for, except any that an order of spins or orbitals brings, so the crystal may be unstable against one.", "The hull is built from a list of measured and predicted phases of these elements, in the same method. Most of those were relaxed by a learned potential and then loosely by DFT, which in a few left the potential's cell as it was.", "The formation energy leaves out zero-point energy, which matters with so much hydrogen.", "A label such as K1 counts that element's sites, in the structure's order.", "The formation energy is relative to bcc Cs, bcc K and H₂ molecules.", "Our list of phases has no other structure of this formula, so none was compared.", "The gap in r²SCAN+rVV10 is typically 20 to 30% too narrow, by our tests."], "values": {"formation_energy_eV_per_atom": -0.276, "energy_above_hull_meV_per_atom": 31, "cohesive_energy_eV_per_atom": 1.89, "band_gap_eV": 2.85, "gap_is_direct": true, "least_direct_gap_eV": 2.85, "density_g_per_cm3": 2.12, "volume_Å3_per_atom": 24.87, "magnetic_order": "none", "dimensions_of_bonding": 3, "is_polar": false, "nearest_neighbours_Å": {"K–H": 2.7, "Cs–H": 2.93}, "neighbours": {"Cs": "6 H (4 at 2.93 and 2 at 3.09 Å) [CsH₆ octahedron]", "K1": "6 H (2 at 2.70 and 4 at 2.93 Å) [KH₆ octahedron]", "K2": "6 H (2 at 2.89 and 4 at 2.94 Å) [KH₆ octahedron, angles 86 to 94°]", "H1": "4 K (2 at 2.89 and 2 at 2.93 Å) and 2 Cs at 2.93 Å", "H2": "5 K (1 at 2.70 and 4 at 2.94 Å) and 1 Cs at 3.09 Å"}, "lowest_mixture_of_other_formulas": [{"formula": "KH", "space_group": "Fm-3m", "share_of_atoms": 0.75, "formation_energy_eV_per_atom": -0.309, "structure_is_from": "the Materials Project"}, {"formula": "CsH", "space_group": "Pm-3m", "share_of_atoms": 0.25, "formation_energy_eV_per_atom": -0.3, "structure_is_from": "the Materials Project"}], "energy_above_that_mixture_meV_per_atom": 31}, "structure": {"cell": {"a": 5.863, "c": 11.574}, "sites": [["Cs", "2a", 0, 0, 0], ["K", "2b", 0, 0, 0.5], ["K", "4d", 0, 0.5, 0.25], ["H", "4c", 0, 0.5, 0], ["H", "4e", 0, 0, 0.267]], "relaxed_in": "r²SCAN+rVV10", "before_relaxation": {"source": "a calculated one from the Alexandria database", "space_group": "I4/mmm", "cell": {"a": 5.884, "c": 11.62}, "sites": [["Cs", "2a", 0, 0, 0], ["K", "2b", 0, 0, 0.5], ["K", "4d", 0, 0.5, 0.25], ["H", "4c", 0, 0.5, 0], ["H", "4e", 0, 0, 0.2663]]}}, "notes_on_the_results": {"notes": ["The CsH in the mixture lies 7 meV per atom below a measured form, which is in space group Fm-3m (COD 9008622).", "The relaxed crystal is itself among the listed phases, one from Alexandria.", "No moments survive from a start with parallel spins.", "The band gap is direct, at the zone-boundary point k = (0.5, 0.5, 0). Here k is in the reciprocal axes of the conventional cell."], "on_the_method": {"known_error": "On compounds with a large volume per atom in our tests, it missed measured formation enthalpies by 0.06 eV per atom and volumes by 1.7% on average. Its competing phases and elements may have used any of our builds. Put on one zero, their energies agreed within 0.13 meV per atom in nine of ten, but about one magnetic run in fifty ended in another state."}}, "run_times": {"relaxation_and_ground_state": ["The learned potential PET-MAD, first guess at the structure, which DFT may not use (8 atoms): 9 s on 4 vCPUs (Intel Xeon).", "r²SCAN+rVV10 single point, 2 runs (8 atoms): 6 s (75 k-points, spin-polarised) and 9 s (200 k-points) on 4 vCPUs.", "r²SCAN+rVV10 relaxation (8 atoms, 75 k-points, 5 steps): 8 s on 4 vCPUs (Intel Xeon).", "r²SCAN+rVV10 single point with band energies, 3 runs (8 atoms, 75 k-points): from 4 s (bands at 13 k-points) to 8 s (bands at 51 k-points) on 4 vCPUs, summing to 19 s.", "Together these used 3.4 vCPU-minutes."]}}